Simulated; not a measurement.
{"formula": "ScCu2Au8", "space_group": "C2/m", "property": "optical response and colour of a metal", "method": {"name": "r²SCAN", "program": "dft", "known_error": "In our tests on 21 metals, its reflectance near 633 nm missed the measured one by 4 percentage points in the median, but by 19 to 28 in copper, TiN and AuAl₂, and in an earlier test by 38 in VN."}, "notes": ["The spectrum is that of independent particles, without local fields or spin–orbit coupling. The free electrons' damping isn't calculated, but taken as 0.1 eV. The transitions between bands are smeared by 0.1 eV, and their lifetimes, which would smooth peaks and dips, are left out.", "A reflectance is a flat surface's at normal incidence, and the colour is that of its mirror reflection in daylight. They and ε are means over polarisations. The film is free-standing and has that mean ε, and the sunlight is AM1.5G. The sphere is far smaller than the wavelength, and a value for a range is a mean over photon energy.", "r²SCAN puts the filled d bands of Au too high, so any transitions from them begin too low, in a true metal by some tenths of an eV.", "The lowest plasmon is taken as the first energy at which ε₁ rises through zero with an ε₂ under 2, or under 5 if that zero is sharp."], "structure": {"cell": {"a": 14.518, "b": 4.082, "c": 6.508, "beta": 108.27}, "sites": [["Sc", "2a", 0, 0, 0], ["Cu", "4i", 0.2774, 0, 0.3603], ["Au", "4i", 0.1045, 0, 0.4623], ["Au", "4i", 0.1816, 0, 0.9243], ["Au", "4i", 0.3545, 0, 0.7951], ["Au", "4i", 0.4551, 0, 0.2715]], "relaxed_in": "r²SCAN", "starting_structure": "a calculated one from the Alexandria database"}, "values": {"unscreened_plasma_energy_of_free_electrons_eV": 4.95, "least_unscreened_plasma_energy_over_polarisations_eV": 4.63, "polarisation_of_plasmon_and_onset": "in the direction in which the crystal conducts best", "lowest_plasmon_eV": null, "interband_onset_eV": null, "reflectance_percent": {"450 nm": 56, "550 nm": 58, "633 nm": 64, "650 nm": 65}, "permittivity_at_633_nm": {"ε1": -9.5, "ε2": 17}, "interband_ε2": {"0.5 eV": 84, "0.75 eV": 49, "1 eV": 43, "1.25 eV": 38, "1.5 eV": 31, "2 eV": 17, "3 eV": 11, "5 eV": 6.3}, "plasmonic_quality_−ε1/ε2_at_633_nm": 0.54, "colour_CIELAB": {"L*": 81, "a*": 3, "b*": 3, "C*": 4}, "sunlight_absorbed_by_an_opaque_piece_percent": 34, "daylight_through_a_10_nm_film_percent": 27, "width_of_hyperbolic_range_eV": 0.0, "absorption_of_a_small_sphere_in_water_um2_per_um3": {"400 to 700 nm": 18, "700 to 1350 nm": 4.0}, "mean_interband_ε2_from_800_to_2500_nm": 46}, "ground_state": {"method": "r²SCAN", "program": "dft", "energy_above_hull_meV_per_atom": 28, "magnetic_order": "none"}, "notes_on_the_results": {"notes": ["The free electrons' plasma energy is 4.95 eV (5.3 along b, 4.9 at 15° from a and 4.6 at 34° from c). The plasmon is given for light polarised in the direction in which the crystal conducts best. That polarisation's ε₁ first rises through zero at 8.09 eV, but with an ε₂ of 3.3 that is too damped to count as a plasmon. With such a loss a zero counts only if its width is under a fifth of its energy, and this one's width is more than that energy. That polarisation has no plasmon up to 22 eV.", "For light polarised in the direction in which the crystal conducts best, the ε₂ of the transitions between bands is already over 1 at 0.3 eV, the lowest energy that is looked at, so no onset is given.", "At 633 nm, depending on the polarisation, the reflectance runs from 62 to 66%, a contrast of 4 points.", "The absorption of a small sphere of it in water has no strong, clear peak between 0.5 and 5 eV, but rises to 79 μm² per μm³ by 5 eV. The sphere's plasmon needs ε₁ near −3.5 and a small ε₂.", "From 7.64 eV to 8 eV, the highest that is looked at, ε₁ is negative for one polarisation and positive for another. But to count as hyperbolic it has to be larger in size than ε₂ in both, and no such range is 0.05 eV wide. Within that stretch it comes nearest at 7.76 eV, where ε is −0.14 + 3.4i at 13° from c and 0.05 + 3.6i at 31° from a."]}, "run_times": {"this_property": ["r²SCAN single point with independent-particle optics (11 atoms, 384 k-points, 162 bands, k·p interpolation between the k-points): 1.9 min on 16 vCPUs (Intel Xeon)."]}}